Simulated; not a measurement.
{"formula": "C5H3BrOS", "space_group": "P2_1/c", "property": "effective masses", "method": {"name": "r²SCAN+rVV10 without spin–orbit coupling or phonons, as the bare bands' conductivity masses, averaged over each edge's carriers at 300 K", "program": "The DFT code and BoltzTraP2 26.3.1"}, "notes": ["A carrier's mass is the harmonic mean over directions.", "The distance to the next band is the least at one k-point, among the states within 0.1 eV of the edge.", "A density-of-states mass gives the effective density of states at 300 K, and can lie under the conductivity mass where a band isn't parabolic.", "Coordinates of k are in the reciprocal axes of the conventional cell.", "The remaining notes are on the crystal's structure and ground state.", "In a crystal of molecules, the gap in r²SCAN+rVV10 was typically 35 to 45% narrower than by G₀W₀ in our tests."], "structure": {"cell": {"a": 4.058, "b": 8.447, "c": 16.957, "beta": 90.17}, "sites": [["C", "4e", 0.0159, 0.1795, 0.3908], ["C", "4e", 0.0892, 0.6782, 0.5779], ["C", "4e", 0.2167, 0.0633, 0.4302], ["C", "4e", 0.2662, 0.5893, 0.6337], ["C", "4e", 0.2968, 0.6628, 0.7058], ["H", "4e", 0.0368, 0.6417, 0.5181], ["H", "4e", 0.2871, 0.0953, 0.4913], ["H", "4e", 0.4163, 0.6196, 0.7586], ["O", "4e", 0.3094, 0.5608, 0.9002], ["S", "4e", 0.108, 0.6571, 0.206], ["Br", "4e", 0.4374, 0.1135, 0.1123]], "relaxed_in": "r²SCAN+rVV10", "starting_structure": "a measured one from the Crystallography Open Database"}, "values": {"electron_mass_mₑ": 8.2, "electron_masses_by_direction_mₑ": {"at 8° from the normal to the ab plane": 6.5, "at 8° from a": 9.5, "along b": 9.5}, "electron_density_of_states_mass_mₑ": 5.6, "effective_density_of_conduction_states_at_300_K_per_cm3": 3.3e+20, "conduction_bottom_at": "Γ", "distance_to_the_next_conduction_band_eV": 0.0, "hole_mass_mₑ": 3.8, "hole_masses_by_direction_mₑ": {"along b": 2.3, "along a": 2.9, "along c": 43}, "hole_density_of_states_mass_mₑ": 6.1, "effective_density_of_valence_states_at_300_K_per_cm3": 3.8e+20, "valence_top_at": "near k = (0.5, 0.47, 0)", "distance_to_the_next_valence_band_eV": 0.0}, "ground_state": {"method": "r²SCAN+rVV10", "program": "dft", "energy_above_hull_meV_per_atom": 317, "magnetic_order": "none"}, "notes_on_the_results": {"on_the_method": {"known_error": "We have no test on crystals of molecules or on bands as narrow as its electrons' and holes', whose masses depend strongly on the functional, and whose real carriers often hop as small polarons."}}, "run_times": {"this_property": ["r²SCAN+rVV10 single point with band energies, 7 runs (44 atoms, 16 k-points): from 6 s (bands at 5 k-points) to 75 s (bands at 320 k-points) on 16 vCPUs, summing to 4.5 min.", "BoltzTraP2, band interpolation and Boltzmann transport (44 atoms, 10 bands, 385 irreducible k-points): 10 s on 4 vCPUs (Intel Xeon).", "Together these used 73 vCPU-minutes."]}}